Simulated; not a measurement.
{"fragment": "HCHO", "formula": "CH2O", "covered_by": "PhEt*, 2 in the cell, or 1.3 a nm²", "abbreviations": {"PhEt": "ethylbenzene, C8H10"}, "face": "Ru(0001)", "about": "Part of a network of reactions for the thermal atomic layer deposition of Ru on itself. The slab was cut from the crystal at rev-vdW-DF2's lattice (a = 2.711, c = 4.276 Å), and is 6.4 Å thick, with its lowest 50% of atoms held. In rev-vdW-DF2's tests of this slab with Cl, CO and an adatom, a finer k-mesh than the energies' moved an energy of adsorption by up to 0.01 eV (0.5%), a wider cell (where the site was the same) by 0.01 eV (0.6%), and more held layers by 0.07 eV (3.3%), where the percentages are of those energies' mean size.", "method": "Plane-wave PAW DFT in our DFT code. rev-vdW-DF2 made the structures and vibrations, from starts that learned potentials proposed, and r²SCAN+rVV10, optB88-vdW and RPBE are single points on those structures. optB88-vdW is close kin to rev-vdW-DF2, so their agreement shows little. RPBE has no dispersion, so it binds large fragments too weakly, to the slab and to each other. A star marks what is adsorbed. Energies are electronic, with no zero-point energy unless they say so. PET-MAD ran with D3 dispersion. The slab is Ru100, with its lowest 50 atoms held, in a cell of 1.59 nm² by 25 Å, with a dipole correction. Its k-mesh is 2×2 shifted for structures and 3×3 shifted for energies, which are extrapolated from a Gaussian smearing of 0.2 eV. Each energy had a search for lower electronic states. rev-vdW-DF2's also tested for a magnet, and the other methods have spin only where it found one. In a bond or a structure the slab's atoms are marked (s) and the layer's (l), and z is from the slab's highest atom under the layer alone. Atoms count as bonded within 1.22 times the sum of their covalent radii plus 0.1 Å, and hollows of different stacking aren't told apart. Wavenumbers are with the slab held still, so by the reduced mass the stretch of a bond to one of its atoms is too low, by up to about half where that atom is much the lighter. The layer is held still too, so the stretch of a heavy atom's bond to one of its light atoms can be several times too low. The layer's copies are spectators, and whatever the equation names is added to them. Every structure has that same count, which stay whole on the slab but are arranged anew, and its energy is taken against the layer alone, as its own search arranged it, which needn't be the lowest way. What is added can squeeze the spectators into the rest of a small cell, which can cost more than on a wide face at this coverage. Only a metal atom that is added, bare or in a complex, may bond to spectators, and not if one of its ligands is their like. Any other bond to one counts as another species, and so as another step. Whether such a layer would form, or last at a process's temperature, isn't tested here.", "the_layer_alone_in_rev-vdW-DF2": {"copies_by_their_bonds": {"C to 1 Ru (×5)": 2}}, "known_errors": ["Against 9 binding energies of H, O and small molecules on Ru, Rh and Ir, derived from measurements, the mean absolute error was 0.33 eV (29% of the mean size) in rev-vdW-DF2, 0.49 (43%) in r²SCAN+rVV10, 0.33 (29%) in optB88-vdW and 0.29 (25%) in RPBE. In rev-vdW-DF2, all of them were too strong. RPBE's error is mostly that of NH₃ and two alkanes, which it binds too weakly or not at all. In rev-vdW-DF2, 7 differences between them of over 0.2 eV (0.61 on average) were 25% off, and 100% had the right sign. So rev-vdW-DF2 missed our pass mark (0.2 eV and 25%, with differences under 50% off and 85% right in sign). Trends between faces are barely tested. No measured case had a halogen, a precursor or a large ligand, or was on Mo or a compound.", "That check is of clean faces. Among spectators only two values were checked, water's binding among O on Ru and CO's barrier to burning among O on Rh (with 0.44 of a layer, against the measured 0.5), and the mean absolute error was 0.18 eV (20% of the mean size) in rev-vdW-DF2, 0.33 (37%) in r²SCAN+rVV10, 0.18 (21%) in optB88-vdW and 0.27 (30%) in RPBE. These are too few for a pass.", "A lower arrangement may exist. A fragment that is no step's reactant has seldom had such a start.", "Of 161 random states and tops on covered faces, a search twice as long from another seed found one lower by over 0.1 eV for 29 (18%), by 1.12 eV at most, and only a higher one for 25. It found one for 1 of the 2 that had none.", "In 14 random cases with no spin in the narrower cells, VASP's r²SCAN+rVV10 gave the saddles' heights over their two ends within 0.008 eV of this program's on average (1.0% of their mean size), and 0.04 eV at worst."], "search": "The learned potential PET-MAD relaxed 73 starts, and then 32 changes to the lowest. Another learned potential relaxed the lowest again. DFT relaxed 4 of the proposed structures.", "reaction": "HCHO(g) → HCHO*", "its_energy_eV": {"covered": {"rev-vdW-DF2": -1.49, "r²SCAN+rVV10": -1.77, "optB88-vdW": -1.38, "RPBE": -0.51, "range": "1.26 eV, 98% of their mean size (0.39 eV without RPBE)", "signs": "agree"}, "clean": {"rev-vdW-DF2": -1.39, "r²SCAN+rVV10": -1.61, "optB88-vdW": -1.36, "RPBE": -0.59}}, "rise_from_the_clean_face_eV": {"rev-vdW-DF2": -0.1, "r²SCAN+rVV10": -0.17, "optB88-vdW": -0.02, "RPBE": 0.08, "range": "0.25 eV, of values near zero (0.15 eV without RPBE)", "signs": "differ, but only by RPBE's"}, "in_rev-vdW-DF2": {"bonded": "C to 3 Ru; O to 1 Ru", "bonded_on_the_clean_face": "C to 1 Ru; O to 2 Ru", "bonds_to_the_slab_Å": {"C1–Ru(s)": [2.27, 2.32, 2.33], "O4–Ru(s)": [2.06]}, "own_bonds_Å": {"C1–H2": 1.15, "C1–H3": 1.15, "C1–O4": 1.34}, "bader_charge_e": -0.64, "bader_charges_e": {"C1": 0.34, "H2": 0.01, "H3": 0.03, "O4": -1.02}, "work_function_eV": {"the_layer_alone": 3.92, "with_it": 3.94}, "wavenumbers_cm-1": "144 177 264 328 367 450 997 1082 1158 1271 2397 2442", "to_the_nearest_spectators_Å": ["O4–H(l) 2.23", "O4–H(l) 2.43"], "structure_Å": "C1 0.00 0.00 1.63; H2 -0.92 -0.59 1.98; H3 0.91 -0.62 1.96; O4 0.03 1.29 2.01; Ru(s) 1.33 -0.77 -0.03; Ru(s) -0.06 1.61 -0.03; Ru(s) -1.43 -0.78 -0.04; H(l) -2.14 1.22 2.51; H(l) 0.44 3.63 2.50"}, "notes": ["Some of the clean face's values are from a cell of another width."], "run_times": ["a search for a fragment's layers with the learned potential PET-MAD (208 atoms): 3,954 s on 16 vCPUs (AMD EPYC).", "anneals by molecular dynamics, and relaxations with a learned potential, and not DFT (136 atoms): 114 s on one shared H100.", "relaxations with a learned potential, and not DFT, 2 runs (136 to 140 atoms): 2 s each on one shared H100.", "rev-vdW-DF2 relaxation of a slab in our DFT code, 8 runs (136 to 140 atoms): 252 to 1,153 s each on 16 vCPUs (AMD EPYC, Intel Xeon).", "rev-vdW-DF2 single point on a slab in our DFT code, with a search for lower electronic states, 3 runs (136 to 140 atoms): 80 to 1,578 s each on 16 vCPUs (AMD EPYC, Intel Xeon).", "a search for a fragment's poses with the learned potential PET-MAD (104 atoms): 192 s on 16 vCPUs (AMD EPYC).", "a search for a fragment's poses among spectators with the learned potential PET-MAD (140 atoms): 674 s on 16 vCPUs (AMD EPYC).", "r²SCAN+rVV10 single point on a slab in our DFT code, with a search for lower electronic states, 2 runs (136 to 140 atoms): 352 to 437 s each on 16 vCPUs (AMD EPYC).", "optB88-vdW single point on a slab in our DFT code, with a search for lower electronic states, 2 runs (136 to 140 atoms): 120 to 212 s each on 16 vCPUs (AMD EPYC, Intel Xeon).", "RPBE single point on a slab in our DFT code, with a search for lower electronic states, 2 runs (136 to 140 atoms): 109 to 218 s each on 16 vCPUs (AMD EPYC, Intel Xeon).", "rev-vdW-DF2 force constants of an adsorbate by finite differences in our DFT code (140 atoms): 1,646 s on 16 vCPUs (Intel Xeon)."]}